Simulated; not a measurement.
{"formula": "C18H15NO4", "space_group": "P-1", "property": "spin–orbit splittings at the band edges", "method": {"name": "r²SCAN with spin–orbit coupling", "program": "dft", "known_error": "In our tests on 11 semiconductors with no atom heavier than tellurium, r²SCAN's split-off energies were typically 5% under the measured ones (in Carrier and Wei, arXiv:cond-mat/0403409), while its gaps are usually too narrow, and its spin splittings have had only one test against measurement (Sakano et al., arXiv:1205.3005)."}, "notes": ["The bands, and so the gap, were made self-consistent with spin–orbit coupling, with no atom moved.", "The crystal has an inversion, which with time reversal keeps every level twofold, so no band's spins are split.", "Coordinates of k are in the reciprocal axes of the conventional cell.", "The remaining notes are on the crystal's structure and ground state.", "In a crystal of molecules, the gap in r²SCAN+rVV10 was typically 35 to 45% narrower than by G₀W₀ in our tests."], "structure": {"cell": {"a": 5.643, "b": 7.952, "c": 15.499, "alpha": 101.34, "beta": 96.04, "gamma": 91.63}, "sites": [["C", "2i", -0.0022, 0.2397, 0.2006], ["C", "2i", 0.0173, 0.6868, 0.1313], ["C", "2i", 0.0317, 0.9142, 0.3683], ["C", "2i", 0.0447, 0.1891, 0.7122], ["C", "2i", 0.061, 0.6082, 0.6442], ["C", "2i", 0.0758, 0.3621, 0.2767], ["C", "2i", 0.091, 0.7992, 0.2163], ["C", "2i", 0.1246, 0.2114, 0.1272], ["C", "2i", 0.1761, 0.6938, 0.0651], ["C", "2i", 0.249, 0.0117, 0.3793], ["C", "2i", 0.2887, 0.4558, 0.2773], ["C", "2i", 0.3068, 0.8959, 0.2295], ["C", "2i", 0.3364, 0.3085, 0.1289], ["C", "2i", 0.381, 0.7928, 0.0836], ["C", "2i", 0.3893, 0.0026, 0.3105], ["C", "2i", 0.4182, 0.4302, 0.2052], ["C", "2i", 0.4393, 0.186, 0.979], ["C", "2i", 0.5044, 0.2315, 0.4725], ["H", "2i", 0.0076, 0.6932, 0.5987], ["H", "2i", 0.0313, 0.4761, 0.6069], ["H", "2i", 0.0724, 0.0765, 0.5762], ["H", "2i", 0.0576, 0.1159, 0.0697], ["H", "2i", 0.1278, 0.6163, -0.0004], ["H", "2i", 0.1669, 0.837, 0.8033], ["H", "2i", 0.2121, 0.2642, 0.7225], ["H", "2i", 0.2519, 0.6322, 0.6646], ["H", "2i", 0.3515, 0.5551, 0.3346], ["H", "2i", 0.3305, 0.8352, 0.5363], ["H", "2i", 0.3877, 0.6135, 0.9313], ["H", "2i", 0.4186, 0.4942, 0.7945], ["H", "2i", 0.4443, 0.9231, 0.6839], ["H", "2i", 0.4797, 0.3184, 0.4261], ["H", "2i", 0.4879, 0.6971, 0.4598], ["O", "2i", 0.1678, 0.4074, 0.8825], ["O", "2i", 0.2786, 0.0746, 0.9568], ["O", "2i", 0.3043, 0.1129, 0.4606], ["O", "2i", 0.45, 0.8915, 0.1641], ["N", "2i", 0.4738, 0.2976, 0.058]], "relaxed_in": "r²SCAN+rVV10", "starting_structure": "a measured one from the Crystallography Open Database"}, "values": {"r²SCAN_gap_without_the_coupling_eV": 2.04, "r²SCAN_gap_with_the_coupling_eV": 2.04, "valence_top_at": "zone-boundary point k = (0, 0.5, −0.5)", "conduction_bottom_at": "zone-boundary point k = (0.5, 0, −0.5)", "valence_spin_splitting_meV": 0, "valence_spin_splitting_coefficient_α_eV_Å": 0, "conduction_spin_splitting_meV": 0, "conduction_spin_splitting_coefficient_α_eV_Å": 0}, "ground_state": {"method": "r²SCAN+rVV10", "program": "dft", "energy_above_hull_meV_per_atom": 211, "magnetic_order": "none"}, "notes_on_the_results": {"notes": ["Without the coupling, neither edge is a threefold level that lies clear of the other bands, so no split-off energy is given."]}, "run_times": {"this_property": ["r²SCAN single point, 2 runs (76 atoms): 26 s (18 k-points) and 69 s (60 k-points) on 16 vCPUs (Intel Xeon).", "r²SCAN single point with band energies, 3 runs (76 atoms, 18 k-points): from 9 s (bands at 15 k-points) to 22 s (bands at 59 k-points) on 16 vCPUs (AMD EPYC), summing to 53 s.", "r²SCAN+SOC single point with band energies (76 atoms, 18 k-points, with a search for the band edges over many further k-points): 75 s on 16 vCPUs (Intel Xeon).", "Together these used 59 vCPU-minutes."]}}